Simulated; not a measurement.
{"subject": "A step of wet etching: the Al–Sb bond of AlCl₂(H₂O)–SbH₂, attacked in water by Br₂, as an oxidant, with 3 further water molecules", "context": "The cluster is a free molecule that stands for one site of AlSb, with no lattice to hold it. A metal starts with at most four neighbours here, fewer than it has in many solids, and so may react far more easily than its film. Its levels include its uptake of water, which is taken to be fast, so they aren't like for like with a nonmetal's. It can take up only the case's own few waters, which it shares with any second metal, so it may still have too few. The etchant is met in bromine water, and HBr with an oxidant. Clusters and etchants are crossed systematically, so this needn't be a workable etch, and one step's rate isn't a film's etch rate.", "cluster_smiles": "[OH2]->[Al:1]([Cl])([Cl])[SbH2:2]", "etchant_smiles": "[Br:3][Br:4]", "numbered_atoms": "1 is the centre, 2 leaves it, and 3 or an atom like it attacks, and parts from 4. Protons on N, O, S and halogens are free to move, so the names are of the starting forms.", "total_charge": 0, "method": {"search": "A learned potential (OrbMol-v2), with a correction for the solvent that we fitted to DFT, searched at random for the complexes, intermediates and saddles, with protons passing directly or by way of the other molecules. It kept only paths on which the named etchant breaks the named bond, though a water may bind the centre too, and which leave the cluster's other bonds whole. So an attack by another of the molecules, on another bond or on a capping group may be faster. Most of that search ran on a quicker network that we taught to copy the potential, which then refined the lowest. A second search tried more of the waters on each metal, and other ways of sharing them and their protons, at the minima and saddles of the likelier paths, and a third did so again at those that then seemed to decide the barrier. DFT converged those that seemed clearly lower, and ωB97M-V chose among them. B3LYP-D4 binds each of a metal's ligands about 10 kJ/mol more weakly than ωB97M-V. That, and its liking for H₃O⁺, were then allowed for in choosing those forms, the paths and the side wells. All structures are closed shells, so no path by way of radicals, or of the solid's own electrons and holes, was searched.", "structures_and_vibrations": "B3LYP-D4 in PySCF, in a C-PCM continuum of water with SMD's radii (but at least 2 Å for metals), then converged the lowest candidates, followed each saddle downhill to both its ends by relaxations in short steps, and gave the vibrations, by differences of its forces. Its basis is def2-SVP on H to F, and def2-TZVP on heavier atoms without the main groups' f functions, with diffuse functions on N, chalcogens and halogens. Every structure, vibration and energy here is from DFT or beyond. ", "energies": "Final energies are single points by PySCF, in the def2-TZVPD basis with density fitting, in SMD's continuum of water at 25 °C, with SMD18's radii for Br and I and at least 2 Å for each metal. Elements past Kr have def2's scalar-relativistic core potentials, and there is no other relativity, no spin–orbit coupling and no counterpoise correction. The second continuum is C-PCM, with 1.2 times the van der Waals radii (1.32 Å for H, and at least 2.4 Å for metals) and no surface tensions. The values in a vacuum are on the same structures. There most ions with two or more negative charges don't bind their last electrons, which only the basis holds in. CCSD(T) is a composite estimate of its basis limit in a vacuum, with ωB97M-V's solvation energy added: Hartree–Fock in quadruple zeta, MP2's correlation extrapolated from triple and quadruple zeta (both by PySCF), and Psi4's DLPNO-CCSD(T) less its local MP2 in triple zeta, with its normal cut-offs, but for a tight one on pairs and looser ones on triples. The bases are jun-cc-pV(n+d)Z for H, B to F and Al to Cl, cc-pwCVnZ for the d block, and aug-cc-pwCVnZ less its highest diffuse shell for the heavier p block, with core potentials from Cu on. The d block's outer cores and the heavier p block's d shells are correlated, and other cores are frozen. On 14 small reactions of ours, the local approximation was 0.014 eV (0.6% of their mean size) from canonical CCSD(T) on average, and at most 0.04 eV (3%), and bound every complex a little too weakly. ωB97M-V was repeated in def2-QZVPPD, as a check of the basis. Psi4 repeated ωB97M-V as a second code, with PCMSolver's IEF-PCM on the same spheres, in the median of five tilings. It began from PySCF's orbitals in a small basis, and took from PySCF SMD's surface tensions and any core potentials' integrals.", "charges_and_bond_orders": "Charges, Wiberg's bond orders (both in intrinsic atomic orbitals) and frontier levels are ωB97M-V's in SMD. Atoms are numbered by their lines in that point's own structure, and angles are in degrees.", "free_energies": "A free energy adds to each method's energy the zero-point and thermal terms of a rigid rotor and harmonic oscillator, with Grimme's free-rotor entropy for soft modes, at 1 mol/L. Each state is the lowest arrangement that was found for it, with no symmetry number or entropy of conformers, so values are for one bond. Changes of conformer and of hydrogen bonds, the moves of protons away from an intermediate's centre or within the reactants' and products' complexes, and a metal's uptake of water are all taken to be fast.", "barriers_and_rates": "The barrier is the largest rise in free energy along the path, from the separate reactants, their complex, or any intermediate that is reached before that rise's top. B3LYP-D4, with estimated thermal terms, judges which minima off the path are so reached. But where such a minimum seemed deep enough to raise the barrier, and its way in lay within about 30 kJ/mol of that top, ωB97M-V at 25 °C settles it for all methods. Every method's barrier is along the path that is lowest by ωB97M-V, which needn't be its own lowest. Rates are Eyring's, with no tunnelling or recrossing. The continuum is that of pure water at 25 °C at every temperature, which is a rough stand-in for a hot or concentrated bath, and its own entropy is counted in the energy. Bringing molecules together costs a gas's entropy here, so a barrier from the separate reactants probably grows too fast with temperature, by roughly 15 kJ/mol in 100 K, and these rates give no reliable activation energy."}, "known_errors": "These calculations missed their check against measurements, in every method. On 31 measured rates of molecules in water, ωB97M-V's barriers are 13 kJ/mol (17%) off on average, which is over a hundredfold in rate. It orders 49 of 53 clearly different pairs of molecules' rates rightly, but its differences are about as far off as the measured ones are large. Against 19 etch rates of Si, Ge and their compounds, each taken as one site's barrier, it's 27 kJ/mol (30%) off, and orders only 16 of 21 clear pairs rightly, so it doesn't predict selectivities. Its 22 activation energies are 30 kJ/mol (51%) too low on average. No molecule tested an oxidation, fluoride's attack on Si, or any bond of Si or Ge but Si–O, and nothing tested HfO₂, ZrO₂, a low-k film or any III–V compound but AlN. For metals, ωB97M-V's barriers are 15 kJ/mol (29%) too low on average for eight exchanges on dissolved Al and Ga. Against nine etch rates of metals' oxides they are 44 (54%) too low, and order only 8 of 14 clear pairs rightly. The products' complex is the lowest oxidised form that was found, which may lie further steps beyond the last saddle. In our own tests, three new searches in place of the one, with an earlier and less thorough way of following them up, moved 102 barriers by 4 kJ/mol (6%) on average, 13 of them by over 10, and by at most 26. Converging and vibrating the structures again in a triple-zeta basis on every atom moved 21 smaller cases' barriers by 1.2 kJ/mol (1.4%) on average, and by at most 4. The forces leave out the grid's response. Adding it, on a finer grid, moved 34 structures' free energies by 0.3 kJ/mol on average (0.4% of a typical barrier), and by at most 3.", "separate_reactants": {"about": "The zero of every level is the cluster alone at 1 mol/L, and the etchant together with its waters at 1 mol/L, each in the continuum. Its metal has taken up no more water there, so the other levels include any that it then binds.", "cluster": {"centre": "Al2", "centre's_charge": 0.91, "centre's_neighbours": [{"atoms": "Al2–Sb5", "group": "SbH₂, which leaves", "length_ang": 2.647, "bond_order": 0.93, "charge": 0.02}, {"atoms": "Al2–O1", "group": "OH₂", "length_ang": 1.894, "bond_order": 0.38, "charge": -0.7, "hydrogen_bonds_accepted": 0, "angle_from_the_leaving_atom": 109}, {"atoms": "Al2–Cl3", "group": "Cl", "length_ang": 2.176, "bond_order": 0.78, "charge": -0.48, "hydrogen_bonds_accepted": 0, "angle_from_the_leaving_atom": 115}, {"atoms": "Al2–Cl4", "group": "Cl", "length_ang": 2.172, "bond_order": 0.79, "charge": -0.47, "hydrogen_bonds_accepted": 0, "angle_from_the_leaving_atom": 116}], "highest_filled_eV": -8.376, "lowest_empty_eV": 0.508}, "etchant_with_its_waters": {"molecules": "Br₂ + 3 H₂O", "highest_filled_eV": -10.141}}, "mechanism": "oxidation in one step", "lowest_path_found": [{"point": "the reactants' complex", "molecules": "AlSbH₄OCl₂ + Br₂ + 3 H₂O", "free_energy_at_25_C_kJ_per_mol": {"ωB97M-V": 0.2, "PBE0-D3(BJ)": -10.1, "r²SCAN-D4": -10.9, "LC-ωPBE-D3(BJ)": -2.0, "ωB97M-V in C-PCM": -8.2}, "energy_without_thermal_terms_by_ωB97M-V_kJ_per_mol": -63.2, "centre": "Al2", "centre's_charge": 0.9, "centre's_neighbours": [{"atoms": "Al2–Sb5", "group": "SbH₂, which leaves", "length_ang": 2.647, "bond_order": 0.93, "charge": 0.01}, {"atoms": "Al2–O1", "group": "OH₂", "length_ang": 1.821, "bond_order": 0.45, "charge": -0.76, "hydrogen_bonds_accepted": 0, "angle_from_the_leaving_atom": 112}, {"atoms": "Al2–Cl3", "group": "Cl", "length_ang": 2.223, "bond_order": 0.69, "charge": -0.45, "hydrogen_bonds_accepted": 0, "angle_from_the_leaving_atom": 113}, {"atoms": "Al2–Cl4", "group": "Cl", "length_ang": 2.175, "bond_order": 0.79, "charge": -0.47, "hydrogen_bonds_accepted": 0, "angle_from_the_leaving_atom": 116}], "imaginary_modes_counted_as_real_per_cm": ["7i"]}, {"point": "held point 1", "what": "No lower saddle was found for this part, in which Sb5–Br7 forms, Al2–Sb5 breaks and Br6–Br7 breaks. In its place this is the structure relaxed with Sb5–Br7 held apart, from which DFT falls to the bonded side when it's let go.", "force_left_on_that_bond_eV_per_ang": 0.13, "free_energy_at_25_C_kJ_per_mol": {"ωB97M-V": 7.9, "PBE0-D3(BJ)": 11.7, "r²SCAN-D4": 11.7, "LC-ωPBE-D3(BJ)": 5.6, "ωB97M-V in C-PCM": -5.0}, "energy_without_thermal_terms_by_ωB97M-V_kJ_per_mol": -60.5, "centre": "Al2", "centre's_charge": 0.94, "centre's_neighbours": [{"atoms": "Al2–Sb5", "group": "SbH₂, which leaves", "length_ang": 2.692, "bond_order": 0.85, "charge": -0.06}, {"atoms": "Al2–O1", "group": "OH₂", "length_ang": 1.995, "bond_order": 0.32, "charge": -0.72, "hydrogen_bonds_accepted": 0, "angle_from_the_leaving_atom": 92}, {"atoms": "Al2–Cl3", "group": "Cl", "length_ang": 2.336, "bond_order": 0.59, "charge": -0.58, "hydrogen_bonds_accepted": 0, "angle_from_the_leaving_atom": 92}, {"atoms": "Al2–Cl4", "group": "Cl", "length_ang": 2.217, "bond_order": 0.73, "charge": -0.51, "hydrogen_bonds_accepted": 0, "angle_from_the_leaving_atom": 119}, {"atoms": "Al2–O10", "group": "OH₂", "length_ang": 1.878, "bond_order": 0.41, "charge": -0.73, "hydrogen_bonds_accepted": 0, "angle_from_the_leaving_atom": 130}], "other_changing_bonds": [{"atoms": "Sb5–Br7", "length_ang": 4.986, "bond_order": 0}]}, {"point": "the products' complex", "molecules": "AlH₈O₄Cl₂⁺ + SbH₂Br₂⁻", "free_energy_at_25_C_kJ_per_mol": {"ωB97M-V": -347.7, "PBE0-D3(BJ)": -330.2, "r²SCAN-D4": -345.8, "LC-ωPBE-D3(BJ)": -344.9, "ωB97M-V in C-PCM": -349.4}, "energy_without_thermal_terms_by_ωB97M-V_kJ_per_mol": -428.0, "centre": "Al2", "centre's_charge": 1.22, "centre's_neighbours": [{"atoms": "Al2–Sb5", "group": "SbH₂(Br)(Br), which leaves", "length_ang": 4.858, "bond_order": 0, "charge": 0.58}, {"atoms": "Al2–O1", "group": "OH₂", "length_ang": 1.956, "bond_order": 0.34, "charge": -0.68, "hydrogen_bonds_accepted": 0}, {"atoms": "Al2–Cl3", "group": "Cl", "length_ang": 2.255, "bond_order": 0.67, "charge": -0.54, "hydrogen_bonds_accepted": 0}, {"atoms": "Al2–Cl4", "group": "Cl", "length_ang": 2.266, "bond_order": 0.67, "charge": -0.54, "hydrogen_bonds_accepted": 0}, {"atoms": "Al2–O8", "group": "OH₂", "length_ang": 1.956, "bond_order": 0.34, "charge": -0.7, "hydrogen_bonds_accepted": 0}, {"atoms": "Al2–O9", "group": "OH₂", "length_ang": 1.96, "bond_order": 0.34, "charge": -0.69, "hydrogen_bonds_accepted": 0}, {"atoms": "Al2–O10", "group": "OH₂", "length_ang": 1.958, "bond_order": 0.34, "charge": -0.7, "hydrogen_bonds_accepted": 0}]}], "barrier": {"at_25_C_kJ_per_mol": {"ωB97M-V": 7.9, "PBE0-D3(BJ)": 21.8, "r²SCAN-D4": 22.5, "LC-ωPBE-D3(BJ)": 7.6, "ωB97M-V in C-PCM": 3.2}, "range_over_the_methods_kJ_per_mol": 19.3, "by_ωB97M-V_it_runs": "from the separate reactants to held point 1", "its_parts_by_ωB97M-V_kJ_per_mol": {"energy_in_a_vacuum": -72.0, "the_continuum": 11.4, "zero_point_energy": 8.1, "thermal_enthalpy": -2.4, "minus_T_times_entropy": 62.7}, "the_same_rise_by_the_structures'_B3LYP-D4_kJ_per_mol": 21.9, "the_same_rise_in_repeats_kJ_per_mol": {"ωB97M-V/def2-QZVPPD": 9.3, "ωB97M-V by Psi4": 8.6}}, "rates": [{"celsius": 25, "barrier_by_ωB97M-V_kJ_per_mol": 7.9, "log10_of_the_rate_per_second_with_1_mol_per_L_of_etchant": {"ωB97M-V": 11.4, "PBE0-D3(BJ)": 9.0, "r²SCAN-D4": 8.8, "LC-ωPBE-D3(BJ)": 11.5, "ωB97M-V in C-PCM": 12.2}}, {"celsius": 80, "barrier_by_ωB97M-V_kJ_per_mol": 19.7, "log10_of_the_rate_per_second_with_1_mol_per_L_of_etchant": {"ωB97M-V": 9.9, "PBE0-D3(BJ)": 9.4, "r²SCAN-D4": 9.4, "LC-ωPBE-D3(BJ)": 10.3, "ωB97M-V in C-PCM": 11.9}}], "net_reaction": {"about": "That bond's reaction with the neutral reagent, between separate molecules in the continuum with no explicit water, each at 1 mol/L but for water, which is pure. The path's own products may differ from these, as by taking up water. Against eight measured equilibria, ωB97M-V's net reactions are 28 kJ/mol (109%) too favourable for the four in which HF replaces a borate's OH, and 6 (47%) off on average for the rest.", "smiles": "BrBr + [OH2]->[Al]([Cl])([Cl])[SbH2] >> [Br][SbH2] + [OH2]->[Al]([Cl])([Cl])[Br]", "free_energy_at_25_C_kJ_per_mol": {"ωB97M-V": -296.6, "PBE0-D3(BJ)": -286.3, "r²SCAN-D4": -298.0, "LC-ωPBE-D3(BJ)": -294.9, "CCSD(T)": -293.9, "ωB97M-V in C-PCM": -283.2}, "energy_without_thermal_terms_by_ωB97M-V_kJ_per_mol": -294.6}, "other_saddles_or_held_points": {"about": "These are the structures' own B3LYP-D4 energies, with no thermal terms, above the reactants' complex. None is on the paths above.", "list": [{"between": ["the products' complex", "an intermediate with the bond whole, and no new group other than water on the metal, after the oxidant has split"], "is_a_saddle": true, "energy_kJ_per_mol": -209.0, "changing_bonds_ang": ["Al–Sb 3.10"]}, {"between": ["the products' complex", "an intermediate with the bond whole, and no new group other than water on the metal, after the oxidant has split"], "is_a_saddle": true, "energy_kJ_per_mol": -203.1, "changing_bonds_ang": ["Al–Sb 2.80", "Al–O 3.10"]}, {"between": ["an intermediate with the bond whole, and no new group other than water on the metal, after the oxidant has split", "an intermediate with the bond whole, and no new group other than water on the metal, after the oxidant has split"], "is_a_saddle": false, "energy_kJ_per_mol": -194.5, "changing_bonds_ang": ["Sb–Br 4.19"]}, {"between": ["an intermediate with the bond whole, and no new group other than water on the metal, after the oxidant has split", "an intermediate with the bond whole, and no new group other than water on the metal, after the oxidant has split"], "is_a_saddle": false, "energy_kJ_per_mol": -192.1, "changing_bonds_ang": ["Sb–O 3.65"]}, {"between": ["the products' complex", "an intermediate with the bond whole, and no new group other than water on the metal, after the oxidant has split"], "is_a_saddle": true, "energy_kJ_per_mol": -151.0, "changing_bonds_ang": ["Al–Sb 4.05", "Al–Br 3.99"]}]}, "starts_in_the_search": 20676, "doubts": ["Some of these results are doubtful; see the notes after them."], "series": ["AlCl₂(H₂O) bound to an element of group V, in which what changes is the group that leaves", "AlCl₂(H₂O)–SbH₂ with each etchant"], "structures_ang": {"the separate cluster": ["O -0.178 -0.324 -1.407", "Al 0.128 -0.786 0.405", "Cl 2.084 -1.737 0.403", "Cl -1.398 -2.296 0.731", "Sb -0.046 1.401 1.887", "H -0.087 -0.965 -2.138", "H 0.111 0.547 -1.736", "H 0.892 2.291 0.751", "H -1.506 1.868 1.105"], "the reactants' complex": ["O -0.387 -0.466 0.950", "Al -0.372 0.727 2.326", "Cl 1.650 1.645 2.230", "Cl -0.387 -0.475 4.140", "Sb -2.309 2.516 2.102", "Br 1.650 2.099 -0.650", "Br 1.580 2.419 -3.012", "O 0.594 -1.458 -2.466", "O -1.456 -0.084 -1.336", "O 1.688 -1.840 0.114", "H 0.414 -1.026 0.712", "H -0.890 -0.278 0.071", "H -1.895 2.818 0.459", "H -3.430 1.297 1.631", "H 1.194 -0.958 -3.040", "H 1.098 -1.614 -1.638", "H -2.280 -0.577 -1.467", "H -0.769 -0.562 -1.870", "H 2.539 -1.424 0.328", "H 1.768 -2.760 0.415"], "held point 1": ["O 0.749 0.938 1.392", "Al 1.916 -0.444 0.551", "Cl 2.991 -2.228 -0.508", "Cl 3.093 -0.530 2.427", "Sb 2.691 1.270 -1.375", "Br -3.471 -2.245 -2.712", "Br -1.318 -1.328 -2.801", "O -1.345 1.751 -0.081", "O -2.034 -0.782 0.810", "O 0.404 -1.555 0.642", "H -0.004 1.297 0.843", "H 0.377 0.734 2.267", "H 1.796 0.461 -2.609", "H 1.445 2.446 -1.194", "H -1.792 2.571 0.182", "H -1.066 1.891 -1.001", "H -2.327 -0.703 1.731", "H -1.972 0.141 0.477", "H 0.442 -2.427 0.219", "H -0.573 -1.257 0.740"], "the products' complex": ["O 0.480 1.434 -1.022", "Al 1.402 0.726 0.552", "Cl 3.464 0.880 -0.351", "Cl 1.340 2.780 1.508", "Sb -2.589 -0.682 -1.834", "Br -3.866 0.652 -3.876", "Br -1.636 -2.469 0.415", "O 1.198 -1.010 -0.325", "O 2.174 -0.170 2.115", "O -0.311 0.327 1.411", "H 3.098 0.018 2.351", "H 1.663 -0.189 2.943", "H -4.086 -0.772 -1.006", "H -2.881 -2.161 -2.649", "H 1.986 -1.571 -0.417", "H 0.428 -1.607 -0.155", "H -0.949 1.054 1.507", "H -0.245 0.903 -1.406", "H -0.827 -0.492 1.202", "H 0.156 2.349 -0.965"]}, "notes_on_the_results": {"doubts": ["The highest point of the climb is held point 1, and no saddle, so the barrier is only a rough one."]}, "run_times": ["search by a learned potential (OrbMol-v2) plus a model of solvation, 7 runs (11 to 20 atoms): 99 to 1,196 s each on 16 vCPUs (AMD EPYC, Intel Xeon).", "convergence of saddles, with the descents to their ends, by B3LYP-D4 in C-PCM water, in PySCF, 49 runs (20 atoms): 79 to 2,823 s each on 16 vCPUs (AMD EPYC, Intel Xeon).", "relaxation of the lowest candidates by B3LYP-D4 in C-PCM water, in PySCF, 10 runs (20 atoms): 90 to 5,552 s each on 16 vCPUs (AMD EPYC, Intel Xeon).", "vibrations by B3LYP-D4 in C-PCM water, in PySCF, 3 runs (20 atoms): 1,013 to 1,268 s each on 16 vCPUs (AMD EPYC, Intel Xeon).", "def2-TZVPD single points in PySCF, in four functionals in SMD water, and in ωB97M-V also in C-PCM and a vacuum, 9 runs (2 to 20 atoms): 29 to 1,184 s each on 4 vCPUs (AMD EPYC).", "search by a learned potential (OrbMol-v2) plus a model of solvation, 4 runs (2 to 9 atoms): 14 to 179 s each on 4 vCPUs (AMD EPYC).", "relaxation of the lowest candidates by B3LYP-D4 in C-PCM water, in PySCF, 5 runs (2 to 11 atoms): 15 to 268 s each on 4 vCPUs (AMD EPYC).", "vibrations by B3LYP-D4 in C-PCM water, in PySCF, 5 runs (2 to 11 atoms): 10 to 253 s each on 4 vCPUs (AMD EPYC, Intel Xeon).", "ωB97M-V/def2-QZVPPD single point in SMD water, in PySCF, 3 runs (20 atoms): 246 to 428 s each on 16 vCPUs (AMD EPYC, Intel Xeon).", "ωB97M-V/def2-QZVPPD single point in SMD water, in PySCF, 2 runs (9 to 11 atoms): 67 to 118 s each on 4 vCPUs (Intel Xeon)."]}